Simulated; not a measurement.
{"formula": "RbAl(SO4)2", "space_group": "P-3m1", "property": "Seebeck coefficient against doping and temperature", "of": {"carriers": "holes"}, "method": {"name": "Boltzmann equation at a constant relaxation time, on r²SCAN's bands with spin–orbit coupling", "program": "The DFT code and BoltzTraP2 26.3.1", "known_error": "In our only tests with gaps over 1 eV in r²SCAN, on three oxides and TiCoSb, whose gaps reach 2.2 eV, it fell short of all 14 measured coefficients, typically by a third."}, "notes": ["BoltzTraP2 interpolated the bands from 170 k-points that symmetry leaves distinct, and misses further points near the edges by about 1 meV.", "Each mass is that of one parabolic band with as many holes and the same conductivity or Seebeck coefficient.", "The values without an axis are for grains of all orientations side by side.", "While one sign of carrier conducts, the coefficient depends on how the relaxation time changes with energy, and not on its length. The second set of values has scattering in proportion to the density of states, which in doped crystals missed measurements by more, nearly always falling short, and sometimes had the wrong sign.", "Doping only moves the Fermi level in the static crystal's bands, which is crude at 10²¹ per cm³. Phonon drag and polarons are left out, and whether the crystal can be so doped or so heated isn't calculated.", "The remaining notes are on the crystal's structure and ground state.", "The gap in r²SCAN is typically 20 to 30% too narrow, by our tests."], "caution": "Some of these results are doubtful; see the notes after them.", "values": {"net_doping_per_cm3": [1e+18, 1e+19, 1e+20, 1e+21], "seebeck_coefficient_microvolt_per_K": {"300 K": [797, 599, 401, 203], "600 K": [843, 645, 446, 247], "900 K": [863, 665, 466, 266]}, "seebeck_coefficient_with_scattering_by_density_of_states_microvolt_per_K": {"300 K": [779, 581, 383, 193], "600 K": [846, 648, 450, 252], "900 K": [870, 672, 474, 274]}, "seebeck_coefficient_by_axis_microvolt_per_K": {"a": {"300 K": [801, 602, 404, 207], "600 K": [849, 650, 452, 252], "900 K": [867, 669, 470, 270]}, "c": {"300 K": [784, 586, 387, 185], "600 K": [816, 617, 418, 217], "900 K": [838, 639, 440, 240]}}, "conductivity_over_relaxation_time_1e18_per_ohm_m_s": {"300 K": [0.0083, 0.083, 0.82, 7.9], "600 K": [0.0067, 0.067, 0.67, 6.5], "900 K": [0.0056, 0.056, 0.56, 5.5]}, "conductivity_over_relaxation_time_by_axis_1e18_per_ohm_m_s": {"a": {"300 K": [0.01, 0.1, 1.0, 9.7], "600 K": [0.0084, 0.084, 0.84, 8.2], "900 K": [0.0072, 0.072, 0.72, 7.0]}, "c": {"300 K": [0.0048, 0.048, 0.48, 4.5], "600 K": [0.0033, 0.033, 0.33, 3.1], "900 K": [0.0024, 0.024, 0.24, 2.3]}}, "fermi_level_below_the_valence_band_top_eV": {"300 K": [-0.18, -0.12, -0.06, 0.0], "600 K": [-0.41, -0.29, -0.17, -0.05], "900 K": [-0.65, -0.48, -0.3, -0.11]}, "conductivity_mass_in_electron_masses": {"300 K": [3.4, 3.4, 3.4, 3.5], "600 K": [4.2, 4.2, 4.2, 4.3], "900 K": [5.0, 5.0, 5.0, 5.2]}, "seebeck_mass_in_electron_masses": {"300 K": [11, 11, 10, 9.8], "600 K": [7.5, 7.5, 7.5, 7.1], "900 K": [5.8, 5.8, 5.8, 5.6]}, "highest_power_factor_over_relaxation_time_1e10_W_per_m_K2_s": {"300 K": 33, "600 K": 40, "900 K": 39}, "doping_at_that_power_factor_per_cm3": {"300 K": 1e+21, "600 K": 1e+21, "900 K": 1e+21}, "seebeck_coefficient_at_that_power_factor_microvolt_per_K": {"300 K": 203, "600 K": 247, "900 K": 266}, "gap_of_these_bands_eV": 6.48}, "structure": {"cell": {"a": 4.993, "c": 7.994}, "sites": [["Rb", "1a", 0, 0, 0], ["Al", "1b", 0, 0, 0.5], ["S", "2d", "1/3", "2/3", 0.297], ["O", "2d", "1/3", "2/3", 0.1159], ["O", "6i", 0.1727, 0.8273, 0.359]], "relaxed_in": "r²SCAN", "starting_structure": "a calculated one from the Materials Cloud three-dimensional crystals database, as copied in the data set Massive Atomic Diversity"}, "ground_state": {"method": "r²SCAN", "program": "dft", "energy_above_hull_meV_per_atom": 35, "magnetic_order": "none"}, "notes_on_the_results": {"notes": ["The bands have a gap of 6.48 eV, against a gap of 6.49 eV without spin–orbit coupling.", "Within 0.3 eV of their top, the valence bands have maxima at A (one valley, shared by 2 bands) and at A (one valley, 0.03 eV lower). Valleys with a barrier of under 15 meV between them count as one.", "The highest power factor is sought among the dopings of 10¹⁷ to 10²¹ per cm³ that give the coefficient the carriers' own sign, and leave the Fermi level within 0.5 eV of the gap. At 300, 600 and 900 K it is still rising at one of those limits.", "The remaining notes are on the crystal's structure and ground state.", "The crystal lies 35 meV per atom above another structure of this formula, one from OQMD in space group P-3."]}, "run_times": {"this_property": ["r²SCAN+SOC single point with band energies, 3 runs (12 atoms, 75 k-points): from 5 s (bands at 38 k-points) to 41 s (bands at 152 k-points) on 16 vCPUs, summing to 56 s.", "BoltzTraP2, band interpolation and Boltzmann transport (12 atoms, 8 bands, 170 irreducible k-points): 5 s on 4 vCPUs (AMD EPYC).", "BoltzTraP2, band interpolation and search for valleys (12 atoms, 8 bands, 170 irreducible k-points): 2 s on 4 vCPUs (AMD EPYC).", "Together these used 15 vCPU-minutes."]}}